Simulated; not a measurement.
{"formula": "KMnVCl6", "space_group": "P312", "property": "relaxed structure and formation energy", "method": {"name": "r²SCAN+U+rVV10 (U = 1.7 eV on Mn and 1 eV on V)", "program": "dft", "known_error": "On oxides and halides with a U in our tests, it missed measured formation enthalpies by 0.03 eV per atom and volumes by 2% on average. Its competing phases and elements may have used any of our builds. Put on one zero, their energies agreed within 0.13 meV per atom in nine of ten, but about one magnetic run in fifty ended in another state."}, "notes": ["A learned potential took the relaxation's first steps, and DFT finished it. No distortion of lower symmetry was looked for, except any that an order of spins or orbitals brings, so the crystal may be unstable against one.", "The hull is built from a list of measured and predicted phases of these elements, in the same method. Most of those were relaxed by a learned potential and then loosely by DFT, which in a few left the potential's cell as it was.", "The energies of the metals with a U, and of O₂, F₂ and Cl₂, each have a shift that is fitted to measured formation enthalpies.", "The formation energy is relative to bcc K, Mn's fitted energy, V's fitted energy and Cl₂'s fitted energy.", "Our list of phases has no other structure of this formula, so none was compared.", "In our tests on five chlorides and bromides, the gap in r²SCAN with a U was up to 1.5 eV too narrow.", "r²SCAN+U+rVV10 can choose the wrong magnetic order, or give one to a crystal that really has none."], "caution": "Some of these results are doubtful; see the notes after them.", "values": {"formation_energy_eV_per_atom": -1.715, "energy_above_hull_meV_per_atom": 17, "band_gap_eV": 1.22, "gap_is_direct": false, "least_direct_gap_eV": 1.38, "density_g_per_cm3": 2.48, "volume_Å3_per_atom": 26.6, "magnetic_order": "ferromagnetic", "kind_of_order_is_decided_in_this_method": false, "net_moment_μB_per_formula_unit": 7.0, "dimensions_of_bonding": 3, "is_polar": false, "nearest_neighbours_Å": {"V–Cl": 2.4, "Mn–Cl": 2.53, "K–Cl": 3.07}, "neighbours": {"K": "6 Cl at 3.07 Å [KCl₆ octahedron, angles 82 to 100°]", "Mn": "6 Cl at 2.53 Å [MnCl₆ octahedron, angles 80 to 94°]", "V": "6 Cl at 2.40 Å [VCl₆ octahedron, angles 86 to 94°]", "Cl": "1 V at 2.40 Å, 1 Mn at 2.53 Å (V–Cl–Mn 97°) and 1 K at 3.07 Å"}, "shortest_distances_of_other_pairs_Å": {"Mn–V": 3.69}, "lowest_mixture_of_other_formulas": [{"formula": "KMnCl3", "space_group": "Pnma", "share_of_atoms": 0.556, "formation_energy_eV_per_atom": -1.919, "structure_is_from": "the Materials Project"}, {"formula": "VCl3", "space_group": "P-1", "share_of_atoms": 0.444, "formation_energy_eV_per_atom": -1.498, "structure_is_from": "the Materials Project"}], "energy_above_that_mixture_meV_per_atom": 17}, "structure": {"cell": {"a": 6.394, "c": 6.761}, "sites": [["K", "1a", 0, 0, 0], ["Mn", "1d", "1/3", "2/3", 0.5], ["V", "1f", "2/3", "1/3", 0.5], ["Cl", "6l", 0.3713, 0.0162, 0.2964]], "relaxed_in": "r²SCAN+U+rVV10 (U = 1.7 eV on Mn and 1 eV on V)", "before_relaxation": {"source": "a calculated one from the Alexandria database", "space_group": "P312", "cell": {"a": 6.442, "c": 6.979}, "sites": [["K", "1a", 0, 0, 0], ["Mn", "1d", "1/3", "2/3", 0.5], ["V", "1f", "2/3", "1/3", 0.5], ["Cl", "6l", 0.3778, 0.0143, 0.3017]]}}, "notes_on_the_results": {"notes": ["Through its 6 Cl, Mn shares edges with 3 V. Through its 6 Cl, V shares edges with 3 Mn. That count leaves out K.", "The relaxed crystal is itself among the listed phases, one from Alexandria.", "The magnetic order is undecided, since the lowest states are too close to rank with confidence.", "The gap depends on the order: in r²SCAN+U+rVV10 and on the same k-points, another state, with opposed spins and no net moment, has a gap that is 0.06 eV wider.", "Occupations of the d shells' natural orbitals, out of 1 for each spin, with U = 1.7 eV on Mn and 1 eV on V: Mn, majority 1.00 × 3, 0.99 × 2 and minority 0.09 × 2, 0.02 × 3; V, majority 0.99 × 2, 0.28 × 2, 0.13 and minority 0.23 × 2, 0.08, 0.06 × 2.", "The electrons with a U may settle in several states, and this is the lowest that a search found in this cell.", "The band gap is indirect, from a point near k = (0.66, −0.33, 0.03) to Γ. Both edges of the gap belong to the majority spin. The least direct gap within one spin lies at K. Here k is in the reciprocal axes of the conventional cell."]}, "run_times": {"relaxation_and_ground_state": ["The learned potential PET-OMat, first guess at the structure, which DFT may not use (9 atoms): 9 s on 4 vCPUs (AMD EPYC).", "r²SCAN+U+rVV10 single point (9 atoms, 4×4×4 k-mesh, spin-polarised): 49 s on 4 vCPUs (AMD EPYC).", "r²SCAN+U+rVV10 search for the lowest filling of the orbitals, 2 runs (9 atoms, 12 k-points, spin-polarised, light settings): 12 to 52 s each on 4 vCPUs (AMD EPYC).", "r²SCAN+U+rVV10 single point, 8 runs (spin-polarised): from 7 s (9 atoms, 3×3×3 k-mesh, light settings) to 25 s (9 atoms, 192 k-points) on 4 vCPUs (AMD EPYC), summing to 1.9 min.", "r²SCAN+U+rVV10 single point, 6 runs (spin-polarised): from 9 s to 21 s (both of those: 18 atoms, 32 k-points, light settings) on 16 vCPUs (AMD EPYC), summing to 84 s.", "r²SCAN+U+rVV10 relaxation (9 atoms, 4×4×4 k-mesh, spin-polarised, 6 steps): 13 s on 16 vCPUs (AMD EPYC).", "r²SCAN+U+rVV10 single point with band energies, 3 runs (9 atoms, 192 k-points, spin-polarised): from 10 s (bands at 22 k-points) to 22 s (bands at 55 k-points) on 16 vCPUs (AMD EPYC), summing to 48 s.", "Together these used 54 vCPU-minutes."]}}